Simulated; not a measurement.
{"material": "amorphous SiO₂/largely crystalline HfO₂ with an oxide layer of 75% Al and 25% Gd", "family": "dipole layers between amorphous silica and largely crystalline hafnia", "design": {"dopant": "Al", "codopant": "Gd", "share": 25}, "added_cations_1e14_per_cm2": {"Al": 5.44, "Gd": 1.81}, "method": "Learned potentials made this structure. NEP89 quenched the two films, and PET-MAD relaxed them, and then, with every mass set to 25 u, melted the middle of the stack at 5000 K, held it at 3200 K for 4.5 ps, cooled it to 1400 K in 9 ps and then to 100 K, and relaxed it. r²SCAN in VASP at 420 eV (PAW, Γ point, dipole correction) then relaxed it for up to 12 steps, towards 0.12 eV/Å. Atoms tagged 0 stayed where the potentials put them, and those tagged 2 moved as one body. A threshold shift is the vacuum step of a blank, which is the same stack with a layer of HfO₂, less this stack's. The learned potential is poor for open 4f shells, so it melted Y in place of Gd, and only the DFT relaxation tells the two apart. There Gd is trivalent, with its 4f electrons held in the core, so their levels are left out of the gap. Our DFT code has no PAW file of Eu, Gd or Yb with 4f in the core, so VASP calculated these cells. The undoped ones are our DFT code's.", "check_against_measurements": "This method missed its check: for six elements, differences between mean shifts were 0.32 V off, where 0.25 was allowed and predicting no change gives 0.44. That supports a large change's direction, and not its size. The other quantities are unchecked. Measured with Al alone, in other stacks: +40 mV for each 10¹⁴/cm² (Suarez-Segovia et al., IEEE Electron Device Letters), and +0.12 V for 0.56 nm of its oxide (Zheng et al., IEEE Transactions on Electron Devices, 2022). Measured with Gd alone, in other stacks: about −0.35 V from a cap of unknown dose, though +0.11 V without the gate's silicon overlayer (Caraveo-Frescas et al., Applied Physics Letters, 2012).", "limits": "There is no silicon channel, gate metal or fixed charge, and the layer was put at the interface by hand. The potentials have no explicit long-range electrostatics. PET-MAD's energies favour large dipoles more than r²SCAN's do, so it probably exaggerates differences between layers. The slab's free faces can set its gap. The melt's height is fixed by an assumed volume for each oxide, which the added thickness mostly repeats.", "note": "This is one small glass. Its step scatters from glass to glass by 0.6 to 1.2 V, depending on the layer, so only the mean of many is a prediction. A state's shares are of its weight inside VASP's PAW spheres, and another division would give other shares.", "zero_of_the_shifts": "The blank only adds HfO₂ to HfO₂, which should shift nothing, yet its vacuum step lies 0.26 ± 0.05 V from that of the stack with no layer, for an unknown cause. So the zero of these shifts is unsure by about that much, and those from the blank were mostly more negative than the measured ones. This layer's mean shift is negative from the blank and positive from the stack with no layer, so the calculation doesn't show which way it moves a threshold.", "threshold_shift_of_all_cells_V": {"mean": -0.094, "standard_error": 0.076, "cells": 127, "mean_from_the_stack_with_no_layer": 0.171}, "r2SCAN": {"vacuum_step_hafnia_less_silica_eV": -2.912, "slab_gap_eV": 2.717, "highest_filled_state_shares": {"O": 0.97, "Si": 0.01, "Hf": 0.0, "Al": 0.0, "Gd": 0.02}, "lowest_empty_state_shares": {"O": 0.14, "Si": 0.0, "Hf": 0.86, "Al": 0.0, "Gd": 0.0}, "threshold_shift_V": 1.497, "largest_force_left_eV_per_angstrom": 0.105, "dopants": {"Al": {"effective_coordination_number": 4.03, "oxygen_bond_angstrom": 1.792, "share_of_its_oxygens_on_Si": 0.55, "share_of_its_oxygens_on_Hf": 0.55}, "Gd": {"effective_coordination_number": 3.67, "oxygen_bond_angstrom": 2.158, "share_of_its_oxygens_on_Si": 0.88, "share_of_its_oxygens_on_Hf": 0.0}}, "Si_O_Si_bridges": 39, "oxygens_on_one_Si": 18, "O_O_bonds": 0}, "structure_from_the_learned_potentials": {"cell_angstrom": [10.5, 10.5, 29.0], "elements": "O O O O O Si Si O Si Si Si O Si Si O O O Si O Si Si O O Si Si Si O O O O O Si O O O O O O O O Si O O O Si O O O O O O O O Si O O O Si Si O Si Si Si O Si O Si O O O O O Hf O O O Hf O Hf O O O O O O O Hf O O O Hf Hf O O O O Hf O O O O O O Hf Hf O Hf O Hf O O Hf O O Hf Hf O O Hf O Hf O Hf O Hf O Hf O O Hf O Hf O O Hf O O O O O O O Hf Hf Al O O Al Al Al O Al O O Gd Al O O O O O O O Gd", "tags": "10101100000011110010110100110001001100111010000101011100101101001011011021122222121211221221222121211111111222211122211221121112221212122121121111111111111111111111", "positions_angstrom": [[7.466, 5.074, 12.739], [6.463, 9.793, 5.408], [8.931, 2.916, 12.838], [7.145, 3.904, 5.789], [4.521, 4.472, 15.34], [9.452, 0.769, 9.205], [5.062, 9.721, 6.246], [4.737, 3.018, 6.332], [2.286, 0.317, 6.326], [1.471, 7.931, 7.595], [6.609, 5.971, 8.681], [3.157, 4.156, 8.062], [0.183, 6.065, 14.279], [8.022, 3.791, 11.843], [1.421, 8.247, 9.184], [0.634, 1.86, 14.804], [5.326, 6.929, 8.307], [5.747, 4.28, 6.524], [1.311, 6.111, 13.166], [3.699, 2.698, 7.522], [1.355, 9.588, 10.171], [4.522, 1.28, 11.16], [3.79, 0.089, 5.69], [5.693, 1.847, 12.142], [8.681, 3.822, 6.357], [6.807, 9.943, 8.675], [10.294, 10.13, 9.985], [6.587, 0.59, 12.582], [4.597, 8.189, 6.136], [6.177, 4.528, 8.075], [0.676, 4.201, 8.701], [3.477, 1.544, 9.979], [8.748, 3.639, 7.977], [8.982, 10.395, 5.469], [9.267, 6.822, 13.702], [6.726, 6.273, 10.255], [1.889, 9.407, 7.037], [8.011, 6.479, 7.96], [9.864, 2.163, 9.877], [7.805, 0.604, 9.272], [2.186, 4.229, 9.384], [4.516, 2.015, 8.741], [10.329, 3.356, 17.4], [9.978, 0.842, 7.685], [9.97, 1.032, 6.069], [5.452, 10.163, 7.785], [8.366, 7.775, 5.646], [2.474, 2.817, 10.189], [2.732, 6.909, 7.342], [1.604, 8.951, 11.589], [0.962, 0.732, 5.462], [2.024, 10.17, 14.117], [4.679, 7.584, 11.488], [0.548, 0.231, 14.344], [9.45, 2.54, 5.71], [2.49, 1.681, 7.199], [7.213, 7.716, 12.329], [7.912, 9.303, 5.987], [6.148, 7.654, 10.951], [6.542, 8.964, 9.998], [9.066, 6.73, 6.701], [7.726, 6.503, 13.382], [4.341, 6.862, 6.997], [4.889, 5.607, 6.092], [5.635, 0.633, 16.559], [9.337, 5.275, 6.019], [9.715, 3.664, 9.288], [2.492, 0.234, 9.772], [0.046, 7.358, 7.031], [2.416, 5.506, 10.259], [8.888, 4.36, 10.54], [7.828, 9.237, 7.621], [9.629, 9.488, 22.052], [7.001, 6.383, 19.519], [5.835, 2.129, 16.068], [0.241, 0.739, 21.772], [6.96, 7.738, 23.143], [5.809, 2.488, 23.582], [4.369, 2.487, 22.063], [3.001, 9.48, 23.525], [5.764, 7.37, 17.12], [0.556, 5.989, 23.588], [7.516, 4.25, 16.284], [5.809, 5.992, 23.582], [8.704, 1.802, 15.563], [3.206, 1.677, 15.645], [6.961, 4.239, 23.148], [2.999, 5.983, 23.536], [8.436, 4.318, 18.778], [0.242, 4.237, 21.776], [9.626, 2.489, 22.055], [1.472, 7.438, 19.693], [2.964, 0.737, 21.577], [5.489, 4.237, 21.766], [3.0, 2.479, 23.541], [3.226, 7.824, 18.703], [9.627, 5.989, 22.051], [4.508, 2.724, 19.979], [0.557, 2.486, 23.592], [8.407, 7.913, 17.266], [2.62, 3.718, 17.564], [9.515, 9.453, 19.977], [10.279, 4.532, 14.744], [1.555, 2.399, 16.677], [5.914, 5.331, 16.282], [6.885, 6.726, 14.831], [8.614, 7.782, 19.176], [5.49, 7.735, 21.757], [4.372, 5.985, 22.062], [2.966, 7.725, 21.576], [8.248, 2.492, 23.52], [5.349, 7.599, 19.134], [6.684, 2.964, 11.42], [9.88, 6.24, 19.923], [1.709, 7.734, 23.162], [1.707, 4.234, 23.168], [8.217, 4.238, 21.563], [10.23, 2.486, 19.993], [3.523, 4.264, 19.217], [8.216, 0.743, 21.563], [6.958, 0.739, 23.146], [4.489, 5.911, 20.012], [0.11, 0.563, 19.387], [8.248, 9.489, 23.513], [10.412, 4.323, 19.177], [7.036, 2.298, 19.09], [6.236, 0.429, 19.418], [2.964, 4.226, 21.584], [0.558, 9.486, 23.589], [4.374, 9.485, 22.054], [7.776, 9.46, 15.18], [1.709, 0.735, 23.164], [7.058, 0.261, 17.295], [0.245, 7.739, 21.768], [6.656, 4.333, 19.704], [5.809, 9.488, 23.576], [8.249, 5.992, 23.515], [5.367, 4.564, 18.135], [8.219, 7.736, 21.56], [6.908, 9.029, 19.365], [1.712, 5.378, 19.424], [5.487, 0.739, 21.761], [8.217, 2.742, 17.32], [3.036, 9.9, 18.52], [0.806, 8.443, 16.439], [9.964, 0.112, 13.221], [0.616, 7.025, 15.526], [9.663, 2.917, 14.386], [4.56, 2.766, 15.0], [7.159, 8.05, 16.058], [4.9, 2.49, 13.375], [3.217, 10.373, 15.321], [4.596, 9.556, 19.92], [2.436, 9.376, 16.631], [8.062, 9.777, 12.983], [8.738, 0.075, 16.27], [1.602, 9.6, 19.846], [10.436, 9.932, 15.748], [9.403, 0.765, 17.854], [0.421, 7.974, 18.127], [1.713, 1.051, 18.156], [4.74, 0.578, 17.987], [4.932, 10.084, 15.564], [2.545, 7.036, 11.688]]}, "structure_after_r2SCAN": {"cell_angstrom": [10.5, 10.5, 29.0], "elements": "O O O O O Si Si O Si Si Si O Si Si O O O Si O Si Si O O Si Si Si O O O O O Si O O O O O O O O Si O O O Si O O O O O O O O Si O O O Si Si O Si Si Si O Si O Si O O O O O Hf O O O Hf O Hf O O O O O O O Hf O O O Hf Hf O O O O Hf O O O O O O Hf Hf O Hf O Hf O O Hf O O Hf Hf O O Hf O Hf O Hf O Hf O Hf O O Hf O Hf O O Hf O O O O O O O Hf Hf Al O O Al Al Al O Al O O Gd Al O O O O O O O Gd", "tags": "10101100000011110010110100110001001100111010000101011100101101001011011021122222121211221221222121211111111222211122211221121112221212122121121111111111111111111111", "positions_angstrom": [[7.641, 5.32, 12.707], [6.463, 9.793, 5.408], [9.121, 3.218, 12.727], [7.145, 3.904, 5.789], [4.881, 4.937, 15.135], [9.434, 0.828, 9.193], [5.062, 9.721, 6.246], [4.737, 3.018, 6.332], [2.286, 0.317, 6.326], [1.471, 7.931, 7.595], [6.609, 5.971, 8.681], [3.157, 4.156, 8.062], [0.524, 6.331, 14.208], [8.145, 4.044, 11.763], [1.428, 8.31, 9.19], [0.962, 2.246, 14.609], [5.326, 6.929, 8.307], [5.747, 4.28, 6.524], [1.758, 6.263, 13.22], [3.699, 2.698, 7.522], [1.337, 9.645, 10.192], [4.635, 1.392, 11.138], [3.79, 0.089, 5.69], [5.847, 2.086, 11.996], [8.681, 3.822, 6.357], [6.807, 9.943, 8.675], [10.26, 10.198, 10.032], [6.808, 0.888, 12.467], [4.597, 8.189, 6.136], [6.177, 4.528, 8.075], [0.676, 4.201, 8.701], [3.508, 1.582, 10.004], [8.748, 3.639, 7.977], [8.982, 10.395, 5.469], [9.643, 6.989, 13.48], [6.756, 6.301, 10.253], [1.889, 9.407, 7.037], [8.011, 6.479, 7.96], [9.791, 2.226, 9.895], [7.797, 0.621, 9.278], [2.187, 4.239, 9.373], [4.516, 2.015, 8.741], [10.722, 3.81, 17.225], [9.978, 0.842, 7.685], [9.97, 1.032, 6.069], [5.452, 10.163, 7.785], [8.366, 7.775, 5.646], [2.49, 2.845, 10.209], [2.732, 6.909, 7.342], [1.539, 8.997, 11.617], [0.962, 0.732, 5.462], [2.348, 10.602, 13.857], [4.886, 7.67, 11.641], [0.866, 0.631, 14.12], [9.45, 2.54, 5.71], [2.49, 1.681, 7.199], [7.527, 7.911, 12.178], [7.912, 9.303, 5.987], [6.305, 7.709, 10.974], [6.581, 8.998, 9.993], [9.066, 6.73, 6.701], [8.075, 6.757, 13.246], [4.341, 6.862, 6.997], [4.889, 5.607, 6.092], [5.98, 1.09, 16.265], [9.337, 5.275, 6.019], [9.721, 3.723, 9.264], [2.514, 0.267, 9.839], [0.046, 7.358, 7.031], [2.432, 5.535, 10.218], [8.995, 4.579, 10.455], [7.828, 9.237, 7.621], [10.062, 10.033, 21.785], [7.407, 6.908, 19.276], [6.176, 2.579, 15.777], [0.675, 1.283, 21.506], [7.393, 8.283, 22.876], [6.242, 3.033, 23.316], [4.802, 3.031, 21.796], [3.434, 10.025, 23.258], [6.166, 7.856, 16.913], [0.99, 6.534, 23.322], [7.855, 4.683, 16.138], [6.242, 6.536, 23.316], [9.038, 2.221, 15.412], [3.534, 2.132, 15.431], [7.394, 4.784, 22.882], [3.433, 6.528, 23.27], [8.869, 4.829, 18.577], [0.675, 4.781, 21.509], [10.059, 3.033, 21.788], [1.89, 7.982, 19.447], [3.397, 1.282, 21.311], [5.922, 4.781, 21.5], [3.434, 3.024, 23.274], [3.633, 8.364, 18.451], [10.061, 6.533, 21.784], [4.911, 3.266, 19.74], [0.99, 3.03, 23.325], [8.792, 8.514, 17.048], [2.968, 4.194, 17.39], [9.95, 9.958, 19.741], [10.602, 4.811, 14.693], [1.916, 2.921, 16.395], [6.284, 5.785, 16.063], [7.302, 7.114, 14.697], [9.014, 8.318, 18.95], [5.924, 8.279, 21.49], [4.805, 6.529, 21.795], [3.4, 8.269, 21.31], [8.681, 3.037, 23.254], [5.746, 8.133, 18.894], [6.832, 3.212, 11.279], [10.279, 6.763, 19.684], [2.142, 8.278, 22.895], [2.14, 4.778, 22.901], [8.65, 4.783, 21.297], [10.654, 3.011, 19.746], [3.933, 4.803, 18.976], [8.65, 1.287, 21.296], [7.391, 1.284, 22.879], [4.881, 6.469, 19.77], [0.506, 1.082, 19.116], [8.681, 10.034, 23.246], [10.844, 4.854, 18.938], [7.426, 2.798, 18.825], [6.605, 0.932, 19.1], [3.398, 4.771, 21.317], [0.991, 10.031, 23.323], [4.807, 10.03, 21.788], [8.128, 9.881, 14.882], [2.142, 1.279, 22.897], [7.379, 0.675, 17.028], [0.678, 8.284, 21.501], [7.091, 4.87, 19.442], [6.242, 10.033, 23.309], [8.682, 6.537, 23.248], [5.748, 5.098, 17.929], [8.652, 8.281, 21.294], [7.306, 9.548, 19.148], [2.128, 5.93, 19.194], [5.92, 1.283, 21.494], [8.672, 3.217, 17.139], [3.408, 10.417, 18.22], [1.148, 8.874, 16.202], [10.245, 0.557, 13.03], [0.869, 7.38, 15.415], [9.966, 3.24, 14.202], [4.874, 3.234, 14.784], [7.54, 8.516, 15.831], [5.074, 2.837, 13.174], [3.548, 10.831, 15.046], [4.982, 10.103, 19.658], [2.77, 9.827, 16.37], [8.4, 10.118, 12.581], [9.06, 0.472, 16.041], [2.012, 10.138, 19.578], [10.763, 10.328, 15.518], [9.727, 1.206, 17.652], [0.814, 8.48, 17.913], [2.05, 1.539, 17.842], [5.093, 1.08, 17.708], [5.251, 10.526, 15.307], [2.728, 7.156, 11.549]]}, "run_times": ["melt and quench of 2 cells with the learned potential PET-MAD, 64 runs (164 atoms): 2,095 to 5,584 s each on 4 vCPUs (AMD EPYC, Intel Xeon).", "r²SCAN relaxation in VASP, 128 runs (164 atoms): 663 to 18,390 s each on 16 vCPUs (AMD EPYC, Intel Xeon).", "HSE06 single point in VASP, 4 runs (164 atoms): 1,049 to 1,639 s each on 16 vCPUs (AMD EPYC, Intel Xeon)."]}